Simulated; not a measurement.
{"fragment": "cyclo[CH(SiI2)CHCHCHCH]", "formula": "SiC5H5I2", "face": "MnP-type RhSi(011)", "about": "Part of a network of reactions for the thermal atomic layer deposition of RhSi on itself. The slab was cut from the crystal at rev-vdW-DF2's lattice (a = 5.570, b = 3.107, c = 6.393 Å), and is 7.0 Å thick, with its lowest 50% of atoms held and Si outermost. In rev-vdW-DF2 it had the lowest surface energy of 38 endings of 9 low-index faces that aren't polar, each in its smallest cell, at chemical potentials midway between those of the film's equilibria with its two neighbouring solids. In rev-vdW-DF2's tests of this slab with Cl, CO and an adatom, a finer k-mesh than the energies' moved an energy of adsorption by up to 0.02 eV (1.2%), and more held layers by 0.05 eV (3.8%), where the percentages are of those energies' mean size. The film is taken to be this form of the crystal, though it may grow in another, or be amorphous.", "method": "Plane-wave PAW DFT. rev-vdW-DF2 made the structures and vibrations, from starts that learned potentials proposed, and r²SCAN+rVV10, optB88-vdW and RPBE are single points on those structures. optB88-vdW is close kin to rev-vdW-DF2, so their agreement shows little, and RPBE has no dispersion, so it binds large fragments too weakly. A star marks what is adsorbed. Each fragment is alone in its cell on a clean face, where a film that grows is crowded and rough. Energies are electronic, with no zero-point energy unless they say so. The slab is Rh48Si48, with its lowest 48 atoms held, in a cell of 1.58 nm² by 25 Å, with a dipole correction. Its k-mesh is 2×2 shifted for structures and 2×2 shifted for energies, which are extrapolated from a Gaussian smearing of 0.2 eV. Each energy had a search for lower electronic states. rev-vdW-DF2's also tested for a magnet, and the other methods have spin only where it found one. Free molecules and solids were relaxed in rev-vdW-DF2 too, in cells and meshes of their own, and each method has one cutoff for them and the slab. Atoms count as bonded within 1.22 times the sum of their covalent radii plus 0.1 Å, and hollows of different stacking aren't told apart. Wavenumbers are with the slab held still, so by the reduced mass the stretch of a bond to one of its atoms is too low, by up to about half where that atom is much the lighter.", "search": "The learned potential PET-MAD relaxed 112 starts, which were made by docking it at random sites. It then tried 96 changes to the lowest. Another learned potential relaxed 144 more starts. DFT relaxed 3 of the proposed structures.", "known_errors": ["Against 9 binding energies of H, O and small molecules on Ru, Rh and Ir, derived from measurements, the mean absolute error was 0.33 eV (29% of the mean size) in rev-vdW-DF2, 0.49 (43%) in r²SCAN+rVV10, 0.33 (29%) in optB88-vdW and 0.29 (25%) in RPBE. In rev-vdW-DF2, all of them were too strong. RPBE's error is mostly that of NH₃ and two alkanes, which it binds too weakly or not at all. In rev-vdW-DF2, 7 differences between them of over 0.2 eV (0.61 on average) were 25% off, and 100% had the right sign. So rev-vdW-DF2 missed our pass mark (0.2 eV and 25%, with differences under 50% off and 85% right in sign). Trends between faces are barely tested. No measured case had a halogen, a precursor or a large ligand, or was on Mo or a compound.", "A random 75 early fragments were searched again, about three times as hard and from another seed. In rev-vdW-DF2 that found a state over 0.1 eV lower (3% of a mean formation energy) in 6 of them, by at most 0.8 eV. The larger ones among them had had about 50 to 65 starts on PET-MAD, where later ones have 112."], "first_starts_that_became_something_else_on_PET-MAD": {"cyclo[CH(SiI)CHCHCHCH]* + I*": 24, "[I][Si]1[CH]2[CH][CH][CH][CH]21* + I*": 1}, "formation_energy_eV": {"reaction": "2 HI(g) + SiH4(g) + 5 CH4(g) → cyclo[CH(SiI2)CHCHCHCH]* + 10.5 H2(g)", "rev-vdW-DF2": 1.15, "r²SCAN+rVV10": 1.6, "optB88-vdW": 1.22, "RPBE": 4.21, "range": "3.06 eV, 150% of their mean size (0.45 eV without RPBE)", "signs": "agree"}, "in_rev-vdW-DF2": {"bonded": "I to 1 Rh (×2); Si to 2 Rh; C to 1 Si (×2); C to 1 Rh (×2)", "bonds_to_the_slab_Å": {"I1–Rh(s)": [3.18], "Si2–Rh(s)": [2.32, 2.75], "I3–Rh(s)": [2.93], "C6–Si(s)": [1.95], "C8–Rh(s)": [2.52], "C10–Rh(s)": [2.41], "C12–Si(s)": [1.94]}, "own_bonds_Å": {"I1–Si2": 2.58, "Si2–I3": 2.62, "Si2–C4": 1.92, "C4–C6": 1.55, "C6–C8": 1.51, "C8–C10": 1.38, "C4–C12": 1.56, "C10–C12": 1.51}, "bader_charge_e": -0.94, "bader_charges_e": {"I1": -0.4, "Si2": 1.52, "I3": -0.34, "C4": -0.6, "C6": -0.57, "C8": -0.1, "C10": -0.09, "C12": -0.58}, "work_function_eV": {"clean": 4.84, "with_it": 4.51}, "d_band_centre_of_the_bonded_atoms_when_clean_eV": -2.07, "largest_move_of_a_slab_atom_Å": 0.26, "poses_and_their_eV_above_it_on_the_structures_mesh": [["I to 1 Rh (×2); Si to 2 Rh; C to 1 Si (×2); C to 1 Rh (×2)", 0.0], ["I to 1 Rh; Si to 1 Rh; I to 1 Si; C to 1 Si (×2); C to 1 Rh (×2)", 0.58], ["I to 1 Si; Si to 2 Rh; I to 1 Rh; C to 1 Si (×2)", 0.62]], "structure_Å": "I1 0.00 0.00 2.68; Si2 2.20 0.38 1.39; I3 3.07 2.73 2.15; C4 3.37 -0.71 2.45; H5 3.24 -0.51 3.52; C6 3.02 -2.19 2.11; H7 2.39 -2.69 2.85; C8 4.36 -2.83 1.85; H9 4.52 -3.91 1.85; C10 5.37 -1.89 1.76; H11 6.43 -2.13 1.75; C12 4.86 -0.49 2.02; H13 5.44 0.07 2.77; Rh(s) 0.14 0.89 -0.37; Rh(s) 2.73 -0.17 -0.80; Rh(s) 4.27 2.40 -0.51; Si(s) 2.46 -2.43 0.25; Rh(s) 4.75 -2.19 -0.55; Si(s) 5.01 0.20 0.22"}, "run_times": ["a search for a fragment's poses with the learned potential PET-MAD (109 atoms): 1,048 s on 16 vCPUs (Intel Xeon).", "relaxations with a learned potential, and not DFT (109 atoms): 34 s on one shared H100.", "rev-vdW-DF2 relaxation of a slab, 4 runs (96 to 109 atoms): 34 to 196 s each on 16 vCPUs (AMD EPYC, Intel Xeon).", "rev-vdW-DF2 single point on a slab, with a search for lower electronic states, 3 runs (96 to 109 atoms): 30 to 234 s each on 16 vCPUs (AMD EPYC).", "r²SCAN+rVV10 single point on a slab, with a search for lower electronic states, 2 runs (96 to 109 atoms): 138 to 225 s each on 16 vCPUs (AMD EPYC).", "optB88-vdW single point on a slab, with a search for lower electronic states, 2 runs (96 to 109 atoms): 26 to 54 s each on 16 vCPUs (AMD EPYC).", "RPBE single point on a slab, with a search for lower electronic states, 2 runs (96 to 109 atoms): 19 to 42 s each on 16 vCPUs (AMD EPYC, Intel Xeon).", "rev-vdW-DF2 force constants of an adsorbate by finite differences in the DFT code, 3 runs (109 atoms): 485 to 1,399 s each on 16 vCPUs (AMD EPYC, Intel Xeon)."]}